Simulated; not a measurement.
{"material": "amorphous SiO₂/largely crystalline HfO₂ with an oxide layer of 50% Ba and 50% Nb", "family": "dipole layers between amorphous silica and largely crystalline hafnia", "design": {"dopant": "Ba", "codopant": "Nb", "share": 50}, "added_cations_1e14_per_cm2": {"Ba": 3.63, "Nb": 3.63}, "method": "Learned potentials made this structure. NEP89 quenched the two films, and PET-MAD relaxed them, and then, with every mass set to 25 u, melted the middle of the stack at 5000 K, held it at 3200 K for 4.5 ps, cooled it to 1400 K in 9 ps and then to 100 K, and relaxed it. r²SCAN at 500 eV (PAW, Γ point, dipole correction) then relaxed it for up to 12 steps, towards 0.12 eV/Å. Atoms tagged 0 stayed where the potentials put them, and those tagged 2 moved as one body. The undoped stacks' and crystalline oxides' values were calculated beforehand in the DFT code, with the same PAW files. A threshold shift is the vacuum step of a blank, which is the same stack with a layer of HfO₂, less this stack's.", "check_against_measurements": "This method missed its check: for six elements, differences between mean shifts were 0.32 V off, where 0.25 was allowed and predicting no change gives 0.44. That supports a large change's direction, and not its size. The other quantities are unchecked. No measured shift was compared for Ba. No measured shift was compared for Nb.", "limits": "There is no silicon channel, gate metal or fixed charge, and the layer was put at the interface by hand. The potentials have no explicit long-range electrostatics. PET-MAD's energies favour large dipoles more than r²SCAN's do, so it probably exaggerates differences between layers. The slab's free faces can set its gap. The melt's height is fixed by an assumed volume for each oxide, which the added thickness mostly repeats.", "note": "This is one small glass. Its step scatters from glass to glass by 0.6 to 1.2 V, depending on the layer, so only the mean of many is a prediction. A state's shares are as the DFT code divides it among the atoms, and another division would give other shares.", "zero_of_the_shifts": "The blank only adds HfO₂ to HfO₂, which should shift nothing, yet its vacuum step lies 0.26 ± 0.05 V from that of the stack with no layer, for an unknown cause. So the zero of these shifts is unsure by about that much, and those from the blank were mostly more negative than the measured ones.", "threshold_shift_of_all_cells_V": {"mean": -0.804, "standard_error": 0.074, "cells": 128, "mean_from_the_stack_with_no_layer": -0.539}, "r2SCAN": {"vacuum_step_hafnia_less_silica_eV": -1.263, "slab_gap_eV": 3.274, "highest_filled_state_shares": {"Si": 0.0, "O": 0.95, "Hf": 0.03, "Ba": 0.01, "Nb": 0.01}, "lowest_empty_state_shares": {"Si": 0.0, "O": 0.31, "Hf": 0.05, "Ba": 0.0, "Nb": 0.63}, "threshold_shift_V": -0.133, "largest_force_left_eV_per_angstrom": 0.084, "dopants": {"Ba": {"effective_coordination_number": 4.65, "oxygen_bond_angstrom": 2.731, "share_of_its_oxygens_on_Si": 0.59, "share_of_its_oxygens_on_Hf": 0.29}, "Nb": {"effective_coordination_number": 4.1, "oxygen_bond_angstrom": 1.897, "share_of_its_oxygens_on_Si": 0.06, "share_of_its_oxygens_on_Hf": 0.71}}, "Si_O_Si_bridges": 44, "oxygens_on_one_Si": 8, "O_O_bonds": 0}, "structure_from_the_learned_potentials": {"cell_angstrom": [10.5, 10.5, 30.0], "elements": "Si O O Si O O O O O O O O O O Si O O O O Si O Si O Si O O O Si O O Si O Si Si O O O O O Si O O Si Si Si Si Si O O O O O O Si Si O O O Si Si Si Si O O O O O O Si Si O O O O Hf O O Hf Hf O O Hf O O O O O Hf Hf O O Hf Hf O O Hf O O O O O Hf O O O Hf Hf Hf O O Hf O O O Hf O O O O O O O O Hf O Hf Hf Hf Hf O O O O O O O O Hf Hf Hf Hf O O O O Ba O O Nb O Ba O Nb O O O Ba O Nb O O Nb O O Ba O", "tags": "1001111100110100100000001010110110011001000101000001100100111100111110012212212222211111122211212111212122211212122211221122112121112212122211111111111111111111111111", "positions_angstrom": [[5.596, 4.729, 9.869], [6.033, 1.217, 6.453], [3.886, 8.082, 8.769], [3.319, 4.703, 12.036], [6.23, 6.655, 20.655], [10.428, 7.005, 11.672], [10.048, 0.675, 9.95], [6.207, 3.208, 9.842], [4.447, 2.524, 8.179], [1.002, 2.716, 5.416], [3.188, 3.122, 12.47], [7.67, 2.924, 11.968], [8.086, 0.843, 8.138], [1.505, 8.02, 9.908], [3.244, 1.565, 8.709], [6.092, 9.52, 7.985], [1.807, 5.223, 11.827], [9.304, 9.105, 8.187], [6.905, 5.936, 6.181], [1.547, 9.244, 6.02], [5.449, 5.414, 8.432], [9.769, 4.477, 8.648], [0.288, 3.91, 7.548], [2.596, 6.413, 6.143], [6.373, 0.662, 12.26], [10.462, 9.365, 5.74], [8.062, 9.586, 10.411], [6.982, 0.121, 7.155], [3.943, 5.482, 13.285], [4.225, 4.873, 10.7], [2.14, 1.703, 6.031], [9.783, 4.53, 12.258], [4.825, 9.204, 14.808], [4.805, 9.402, 8.956], [7.857, 9.764, 6.087], [8.844, 3.468, 9.547], [2.389, 7.886, 12.375], [8.753, 5.523, 7.958], [1.642, 5.239, 5.545], [2.648, 1.806, 11.697], [5.622, 3.816, 6.28], [9.032, 7.354, 6.124], [8.516, 5.862, 6.394], [7.641, 1.53, 12.802], [4.952, 2.414, 6.629], [10.368, 0.514, 11.529], [9.152, 8.893, 6.552], [4.192, 6.049, 6.123], [2.104, 0.169, 5.479], [2.278, 7.878, 5.438], [9.487, 4.816, 5.533], [2.722, 2.077, 10.121], [0.322, 9.496, 11.844], [5.515, 5.344, 6.796], [2.284, 7.912, 8.52], [5.189, 9.538, 10.536], [2.138, 6.531, 7.698], [2.01, 1.713, 7.667], [8.834, 10.292, 9.215], [1.113, 8.13, 11.465], [0.238, 5.402, 11.373], [7.61, 3.687, 10.56], [3.814, 0.082, 8.547], [1.738, 9.137, 7.623], [0.184, 5.212, 9.767], [9.104, 0.807, 12.532], [6.979, 5.258, 10.707], [3.656, 0.615, 12.04], [5.036, 10.279, 11.97], [0.465, 4.179, 5.958], [3.65, 2.209, 5.681], [4.948, 9.188, 13.132], [7.347, 10.029, 24.518], [2.099, 3.018, 24.535], [7.65, 8.246, 20.405], [2.1, 10.022, 24.523], [4.543, 6.515, 24.584], [10.25, 6.429, 19.324], [5.972, 3.018, 23.044], [9.787, 3.022, 24.581], [7.347, 3.025, 24.511], [0.727, 10.023, 23.051], [9.788, 6.525, 24.575], [1.651, 1.738, 15.804], [3.444, 6.354, 17.472], [5.697, 4.622, 19.006], [1.828, 9.392, 16.604], [2.205, 1.302, 20.385], [7.458, 4.746, 20.355], [2.099, 6.525, 24.534], [4.543, 3.012, 24.579], [0.729, 3.024, 23.06], [2.379, 4.593, 20.539], [1.106, 2.969, 20.986], [10.112, 4.772, 22.766], [2.444, 8.201, 20.435], [2.136, 8.27, 22.571], [0.949, 10.018, 20.912], [6.285, 9.973, 20.973], [3.507, 2.948, 20.065], [7.384, 8.272, 22.566], [2.556, 6.899, 14.108], [10.11, 8.274, 22.76], [1.056, 8.171, 18.989], [2.138, 4.775, 22.578], [8.642, 8.273, 24.148], [3.391, 1.265, 24.157], [4.999, 10.068, 19.402], [8.613, 3.125, 20.105], [7.385, 4.78, 22.562], [5.067, 6.775, 18.826], [4.542, 10.015, 24.582], [1.042, 6.489, 20.951], [9.788, 10.023, 24.574], [8.638, 1.273, 24.145], [7.382, 1.273, 22.56], [9.802, 9.926, 17.124], [0.796, 7.679, 14.614], [10.111, 1.276, 22.761], [4.856, 1.266, 22.76], [8.51, 5.391, 18.474], [7.549, 1.902, 14.344], [4.861, 4.769, 22.769], [3.391, 8.265, 24.157], [9.109, 8.101, 18.994], [7.578, 1.525, 20.525], [8.639, 4.772, 24.149], [10.354, 9.889, 19.046], [5.973, 10.018, 23.049], [6.185, 6.335, 17.041], [3.374, 3.676, 17.491], [6.344, 8.518, 18.832], [2.135, 1.277, 22.572], [4.859, 8.266, 22.766], [3.486, 10.166, 20.706], [7.349, 6.524, 24.528], [6.335, 9.11, 15.261], [0.73, 6.523, 23.057], [5.978, 6.519, 23.054], [3.394, 4.766, 24.162], [0.15, 8.178, 16.366], [3.893, 0.965, 18.253], [1.235, 4.838, 18.908], [1.96, 5.17, 15.281], [6.218, 3.067, 20.992], [5.752, 3.964, 14.754], [8.756, 6.361, 20.773], [8.704, 7.625, 15.979], [7.986, 6.096, 16.76], [4.076, 0.025, 15.48], [7.958, 8.13, 12.256], [1.082, 1.503, 12.054], [2.587, 0.535, 16.723], [3.519, 6.313, 20.248], [5.781, 2.718, 16.887], [8.133, 4.788, 15.491], [7.427, 0.32, 16.519], [1.311, 0.82, 18.641], [2.189, 5.143, 17.158], [6.242, 1.292, 18.998], [8.696, 10.375, 20.07], [4.973, 2.912, 18.482], [0.334, 6.342, 17.199], [3.862, 8.446, 18.944], [10.255, 3.39, 14.387], [3.877, 7.907, 15.071]]}, "structure_after_r2SCAN": {"cell_angstrom": [10.5, 10.5, 30.0], "elements": "Si O O Si O O O O O O O O O O Si O O O O Si O Si O Si O O O Si O O Si O Si Si O O O O O Si O O Si Si Si Si Si O O O O O O Si Si O O O Si Si Si Si O O O O O O Si Si O O O O Hf O O Hf Hf O O Hf O O O O O Hf Hf O O Hf Hf O O Hf O O O O O Hf O O O Hf Hf Hf O O Hf O O O Hf O O O O O O O O Hf O Hf Hf Hf Hf O O O O O O O O Hf Hf Hf Hf O O O O Ba O O Nb O Ba O Nb O O O Ba O Nb O O Nb O O Ba O", "tags": "1001111100110100100000001010110110011001000101000001100100111100111110012212212222211111122211212111212122211212122211221122112121112212122211111111111111111111111111", "positions_angstrom": [[5.632, 4.593, 9.796], [6.033, 1.217, 6.453], [3.886, 8.082, 8.769], [3.402, 4.547, 11.964], [6.619, 6.259, 20.526], [10.52, 6.888, 11.751], [10.111, 0.604, 9.937], [6.287, 3.089, 9.702], [4.447, 2.524, 8.179], [1.002, 2.716, 5.416], [3.177, 3.01, 12.498], [7.716, 2.799, 11.892], [8.086, 0.843, 8.138], [1.497, 7.975, 9.906], [3.244, 1.565, 8.709], [6.092, 9.52, 7.985], [1.924, 5.164, 11.78], [9.304, 9.105, 8.187], [6.905, 5.936, 6.181], [1.547, 9.244, 6.02], [5.449, 5.414, 8.432], [9.769, 4.477, 8.648], [0.288, 3.91, 7.548], [2.596, 6.413, 6.143], [6.396, 0.607, 12.306], [10.462, 9.365, 5.74], [8.073, 9.617, 10.429], [6.982, 0.121, 7.155], [4.164, 5.349, 13.118], [4.236, 4.613, 10.586], [2.14, 1.703, 6.031], [9.94, 4.349, 12.266], [5.127, 8.966, 14.703], [4.805, 9.402, 8.956], [7.857, 9.764, 6.087], [8.897, 3.41, 9.512], [2.511, 7.817, 12.335], [8.753, 5.523, 7.958], [1.642, 5.239, 5.545], [2.676, 1.689, 11.714], [5.622, 3.816, 6.28], [9.032, 7.354, 6.124], [8.516, 5.862, 6.394], [7.712, 1.442, 12.776], [4.952, 2.414, 6.629], [10.407, 0.389, 11.51], [9.152, 8.893, 6.552], [4.192, 6.049, 6.123], [2.104, 0.169, 5.479], [2.278, 7.878, 5.438], [9.487, 4.816, 5.533], [2.736, 2.001, 10.147], [0.358, 9.378, 11.86], [5.515, 5.344, 6.796], [2.284, 7.912, 8.52], [5.228, 9.538, 10.508], [2.138, 6.531, 7.698], [2.01, 1.713, 7.667], [8.837, 10.287, 9.216], [1.179, 8.024, 11.484], [0.322, 5.301, 11.39], [7.642, 3.572, 10.498], [3.814, 0.082, 8.547], [1.738, 9.137, 7.623], [0.183, 5.198, 9.778], [9.147, 0.672, 12.512], [6.977, 5.112, 10.685], [3.69, 0.512, 12.078], [5.087, 10.208, 11.96], [0.465, 4.179, 5.958], [3.65, 2.209, 5.681], [5.044, 9.038, 13.041], [7.77, 9.64, 24.384], [2.522, 2.629, 24.402], [8.033, 7.861, 20.277], [2.523, 9.633, 24.39], [4.966, 6.126, 24.451], [10.62, 6.034, 19.198], [6.395, 2.629, 22.91], [10.21, 2.633, 24.448], [7.77, 2.636, 24.378], [1.15, 9.634, 22.918], [10.212, 6.136, 24.442], [1.969, 1.469, 15.739], [3.787, 5.954, 17.357], [6.068, 4.243, 18.881], [2.135, 9.135, 16.468], [2.649, 0.948, 20.245], [7.846, 4.346, 20.214], [2.522, 6.136, 24.4], [4.966, 2.624, 24.446], [1.152, 2.635, 22.927], [2.761, 4.228, 20.409], [1.514, 2.581, 20.848], [10.535, 4.384, 22.632], [2.803, 7.84, 20.285], [2.558, 7.881, 22.438], [1.368, 9.608, 20.771], [6.665, 9.59, 20.833], [3.909, 2.616, 19.958], [7.807, 7.883, 22.433], [2.822, 6.736, 13.995], [10.533, 7.885, 22.626], [1.426, 7.808, 18.796], [2.562, 4.386, 22.445], [9.065, 7.884, 24.015], [3.814, 0.876, 24.023], [5.379, 9.678, 19.272], [8.988, 2.711, 19.921], [7.808, 4.391, 22.429], [5.44, 6.388, 18.716], [4.965, 9.626, 24.448], [1.43, 6.128, 20.808], [10.211, 9.634, 24.441], [9.061, 0.884, 24.012], [7.805, 0.884, 22.426], [10.116, 9.644, 17.074], [1.072, 7.41, 14.598], [10.534, 0.887, 22.628], [5.279, 0.877, 22.627], [8.86, 5.008, 18.362], [7.705, 1.819, 14.314], [5.284, 4.38, 22.635], [3.814, 7.876, 24.024], [9.494, 7.722, 18.867], [7.949, 1.13, 20.387], [9.062, 4.384, 24.015], [10.72, 9.533, 18.968], [6.396, 9.63, 22.916], [6.528, 5.974, 16.902], [3.753, 3.286, 17.333], [6.723, 8.119, 18.707], [2.558, 0.889, 22.438], [5.282, 7.878, 22.633], [3.889, 9.779, 20.587], [7.772, 6.135, 24.394], [6.703, 8.854, 14.923], [1.153, 6.134, 22.923], [6.401, 6.13, 22.921], [3.817, 4.377, 24.028], [0.466, 7.86, 16.361], [4.222, 0.639, 18.222], [1.613, 4.473, 18.77], [2.305, 4.923, 15.146], [6.62, 2.672, 20.856], [5.968, 3.916, 14.774], [9.144, 5.972, 20.648], [9.017, 7.381, 15.918], [8.356, 5.812, 16.672], [4.464, -0.25, 15.5], [8.028, 8.154, 12.376], [1.119, 1.365, 12.071], [2.884, 0.259, 16.665], [3.901, 5.935, 20.119], [6.18, 2.392, 16.755], [8.468, 4.561, 15.371], [7.761, 0.06, 16.357], [1.672, 0.482, 18.532], [2.539, 4.756, 17.005], [6.625, 0.893, 18.842], [9.082, 9.964, 20.028], [5.347, 2.532, 18.331], [0.605, 5.951, 17.069], [4.231, 8.063, 18.82], [10.523, 3.133, 14.325], [4.213, 7.646, 14.987]]}, "run_times": ["melt and quench of 2 cells with the learned potential PET-MAD, 64 runs (166 atoms): 2,887 to 5,037 s each on 4 vCPUs (AMD EPYC, Intel Xeon).", "r²SCAN relaxation, 128 runs (166 atoms): 111 to 1,310 s each on 16 vCPUs (AMD EPYC, Intel Xeon).", "HSE06 single point, 4 runs (166 atoms): 377 to 458 s each on 16 vCPUs (AMD EPYC)."]}